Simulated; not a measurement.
{"film": "amorphous In–Ga–Sn oxide (In:Ga:Sn = 4:1:1)", "defect": "one H in an oxygen vacancy", "series": "Single H atoms in oxygen vacancies in amorphous In–Ga–Sn oxide (In:Ga:Sn = 4:1:1), from site to site", "method": "Plane-wave PAW DFT in our DFT code, at the one k-point (¼, ¼, ¼) and at the film's own fixed lattice. r²SCAN found the structures, with the middle of a smooth cutoff at 330 eV in the searches and then at 540 eV. HSE06, DD-PBE0 and HISS are single points at those structures, at 510 eV. DD-PBE0 has 1/ε∞ = 0.254 of exact exchange, by the film's calculated ε∞, and HISS is a double range-separated hybrid. An even number of electrons was relaxed without spin, and then tested for a lower magnetic state in r²SCAN, but in the hybrids only at saddles with a narrow gap. \"HSE06, relaxed\" is no single point, but has each structure converged again in HSE06. At each charge DFT relaxed starting structures about the site, and for a full shell that stayed there a learned potential proposed more. The lowest form at the site was taken, which needn't be the lowest in the cell. Where hops were searched, it then settled, step by step, into any lower minimum that it reaches with its electrons kept, either over less than 0.2 eV or, if that minimum is no hop away, by a way no higher than its lowest hop. Values are for the settled form unless they say otherwise. Only forms with the H on metal were searched, and a hydroxyl beside trapped electrons may lie lower, as one did by 1.1 eV in r²SCAN in a cell of amorphous SnO₂. Further electrons count as the defect's if a metal within 4.2 Å of the H has a good share of them, so their trap may be a new bond beside it. Some starts at −1 moved metals, an O or the H by 1 to 3 Å to make room for one, and how fast such a form arises is unknown. The learned potential followed up only the first round of those starts, and only where that gave a new or lower form. A formation energy has the Fermi level at the conduction edge, counts O from ½O₂ and H from ½H₂ at rest, and has Kumagai and Oba's correction for a charge's images. A level (q/q′) is the Fermi level at which those charges tie. Levels are counted from the same method's conduction edge in the perfect cell, with its atoms at rest, so a negative one is in the gap and a positive one in the band. That edge is at Γ, from a 2×2×2 mesh. Electrons that spread over more than a quarter of the atoms are the band's, and give no value. Atoms' shares and charges, lengths and harmonic wavenumbers are r²SCAN's. A free energy adds the ideal gas and three modes for each atom that comes or goes, and no other change in the film's vibrations or edges. To see whether the glass itself had relaxed, each full shell's form was undone, with any missing O put back in the best of up to 25 holes. A form one hop away wasn't, and may include such a gain. It's the end of one of the lowest few hops, and others may end lower. A metal counts as bonded to O and to H within 2.65 and 2.45 Å for In, 2.35 and 2.2 Å for Ga and 2.6 and 2.35 Å for Sn. A bond to O is broken or made if it passes that by 0.15 Å on both sides. Coordinates are in Å from the O, the vacant site, the H or the middle of two H.", "film's_making": "The film is modelled by 6 cubic and periodic cells of 155 atoms, with no surface and no hydrogen of their own. They're fully oxidised (In at +3, Ga at +3, Sn at +4), so no cation dopes them, and they have no carriers. A learned potential cooled each from a melt, at 30 K/ps from 1,900 to 700 K, at no pressure. Its cations began mixed at random, and cells so small can't show whether they would separate. r²SCAN relaxed the cells to zero pressure, though a cube keeps a shear stress, mostly of 1 to 2 GPa, and aged them: it put a vacancy (neutral, and +2) or a proton at each O, or a hydride beside each metal atom, relaxed, undid that and relaxed again, and kept forms that were over 0.04 eV lower with no O–O or metal–metal bond. A wider search can still find lower ones. A sputtered or ALD film isn't made so, and its structure may differ.", "known_errors": "A random sample of defects was repeated, across some tens of amorphous oxides of In or Sn with various other cations. At the same structures, 34 r²SCAN levels differed in VASP by 0.03 eV, and 70 formation energies by 0.05 (root mean squares; 2 and 4% of the gap). From each method's conduction edge, 136 levels lay on average 0.53 eV higher in r²SCAN than in the RPA with G₀W₀'s edge, and 0.38 higher in HSE06 (20 and 14% of G₀W₀'s gap). DD-PBE0's and HISS's differed from the RPA's by 2 and 4% of it (root mean squares), though their gaps are 19 and 23% wider. None of those was a one-electron level, or that of a hydroxyl's own search. The following tests are of the same methods in amorphous In–Ga–Zn oxides, and not in this film. At 34 sites r²SCAN's search was repeated with twice the effort and another seed. Of their 60 forms, 49 kept their energy within 0.05 eV. Seven came out lower, by up to 0.4 eV (about 30% of r²SCAN's gap), and four higher, by up to 0.75. Forms in five compositions were relaxed again in cells eight times as large, in r²SCAN at the lower cutoff and with no new search. Some bare vacancies then gave their electrons to the band, and fell by 0.4 to 1.5 eV (30% of r²SCAN's gap or more), so the small cell can hold forms that a film wouldn't. They were all three neutral ones whose filled level lay within 0.3 eV of the conduction edge, three of 13 from there to 0.7, and seven of nine at +1 within 0.6, but none of 13 deeper forms. With electrons kept at the defect, 39 levels moved by 0.05 eV (root mean square; 4% of that gap), and 81 formation energies by 0.06, but 20 others, in which more than five atoms move over 0.5 Å, by 0.18 (15%). Those tests were made before starts that rearrange the film were added at −1. With about twice the starts, that form's energy then stayed within 0.05 eV at 11 of 16 sites, fell at two, by up to 0.7 eV (about half of r²SCAN's gap), and rose at three, by up to 0.5. In cells eight times as large, 20 forms with two electrons trapped beside one H were relaxed again too. Five of the nine whose filled level lay over r²SCAN's conduction edge or within 0.3 eV of it gave them to the band, but none of 11 deeper ones. With their electrons kept, their levels moved by 0.05 eV (root mean square; 3% of r²SCAN's gap).", "lab_check": "Nothing that this method gives for defects in this film has been checked against measurements. Against six measured amorphous oxides with Sn or Mg, HSE06's gaps were on average 31% too narrow, and HISS's and DD-PBE0's 12 and 15% off (root mean squares). What follows is of the same method in oxides of In, Ga and Zn alone. We found no measured thermodynamic level or formation energy of this defect in an amorphous film, so those and their trends with composition are unchecked. In crystalline ZnO, r²SCAN makes H on an O site a shallow donor, as is observed. Five of hydrogen's harmonic wavenumbers in crystalline ZnO and In₂O₃ were 5.3% from measured ones in r²SCAN (root mean square, with the stretches' anharmonicity taken out), which just misses our bar of 5%. This defect's two were 8% low and 5% high. HSE06's gap of amorphous InGaZnO₄ is 21% under measured ones, and DD-PBE0's and HISS's are 8 to 9% over.", "cell": {"atoms": "In40 Ga10 Sn10 O95", "side_Å": 12.58, "film's_density_g/cm³": 6.61}, "site": "cell 1, site 82 (InGaSn), an O that was chosen at random, apart from its cell's others", "that_O_in_the_perfect_film": {"its_metals_(and_how_many_O_each_has)": "Ga at 1.91 Å (4 O), Sn at 2.03 Å (6 O), In at 2.19 Å (6 O)", "Bader_charge_e": -1.29, "electron's_potential_energy_over_the_mean_at_O_eV": -0.02, "atoms_within_3.5_Å_xyz": "O 0.00 0.00 0.00; Ga -1.84 -0.48 -0.03; Sn -0.14 1.98 -0.41; In 0.98 -0.32 1.93; O 1.62 1.86 0.64; O 0.89 -2.34 1.10; O -1.57 -1.99 -1.13; O -2.42 1.07 -0.88; O -2.10 -0.65 1.76; In 2.28 -1.86 -0.41; O -1.28 2.56 1.16; O -0.39 1.85 -2.47; O 2.97 -0.27 -1.54; O 3.05 -0.73 1.24; Ga -0.20 -2.06 -2.68"}, "cell's_gap_eV": {"r²SCAN": 1.23, "HSE06": 2.22, "DD-PBE0": 2.95, "HISS": 3.2, "HSE06, relaxed": 2.28}, "calculated_static_permittivity_in_the_correction": 15.8, "charges": [{"charge": "+1", "starting_structures": "25", "hydrogen_is": "H on metal", "hydrogen": [{"nearest_O_Å": 2.429, "its_metals": "Sn at 1.76 Å (5 O)", "Bader_charge_e": -0.39}], "from_the_chosen_site_Å": 0.5, "film's_change": {"furthest_move": "Ga by 1.04 Å", "move_over_0.5_Å": "2 Ga", "bonds_broken": "1 Ga–O", "bonds_made": "1 Ga–O"}, "atoms_within_3.5_Å_xyz": "H 0.00 0.00 0.00; Sn -0.30 1.73 0.09; O 1.42 1.41 1.38; Ga -2.36 -0.69 0.47; O -1.51 -1.98 -0.59; O -2.44 0.97 -0.35; O -0.52 1.73 -2.07; Ga -0.08 -2.07 -2.12; O 0.96 -2.33 1.65; In 1.31 -0.47 2.68; O -2.01 -0.65 2.25; O 2.97 -0.47 -0.96; In 2.49 -2.09 0.22; O -1.34 2.49 1.66; O -1.01 -0.73 -3.07; O 0.95 -3.11 -0.93", "H's_wavenumbers_cm⁻¹": [1677, 893, 531], "formation_energy_eV": {"r²SCAN": 2.56, "HSE06": 2.62, "DD-PBE0": 2.95, "HISS": 3.4, "HSE06, relaxed": 2.68}, "of_which_the_images'_correction_in_r²SCAN_eV": 0.09, "a_lower_form_one_hop_away": {"hop": "from H on metal to a hydroxyl", "barrier_in_r²SCAN_eV": 0.95, "formation_energy_eV": {"r²SCAN": 1.36, "HSE06": 1.32, "DD-PBE0": 1.67, "HISS": 2.19, "HSE06, relaxed": 1.39}}, "to_add_for_a_free_energy_eV": {"for its O, against 0.2 bar of O₂": {"100 °C": -0.4}, "for its H, against 0.05 bar of H₂": {"100 °C": 0.31}, "note": "Those two gases can't be in equilibrium together. In H₂, water sets a far lower potential for O, which wasn't calculated."}}, {"charge": "0", "starting_structures": "4, of which 4 gave electrons to the conduction band", "no_form": "r²SCAN found none here, and the hybrids weren't tried."}, {"charge": "−1", "starting_structures": "76, of which 61 gave electrons to the conduction band, 1 trapped their charge elsewhere in the film and 2 went to another place or bonding", "hydrogen_is": "H on metal", "hydrogen": [{"nearest_O_Å": 2.527, "its_metals": "Ga at 1.64 Å (5 O)", "Bader_charge_e": -0.5}], "trapped_electrons": {"of_the_highest_filled_level": "Sn with 3 O has 25% (and gains 0.95 e)"}, "from_the_chosen_site_Å": 1.78, "film's_change": {"furthest_move": "O by 0.55 Å", "move_over_0.5_Å": "2 O and 1 In", "bonds_broken": "1 In–O", "bonds_made": "1 In–O"}, "atoms_within_3.5_Å_xyz": "H 0.00 0.00 0.00; Ga -0.54 -1.25 -0.91; O -2.07 -1.34 0.54; O 1.12 -0.87 -2.10; In 1.88 -1.31 1.21; O 0.51 -2.55 0.15; In 0.24 1.15 -2.39; O 2.66 0.23 0.10; O -1.58 -0.18 -2.21; Sn -0.71 2.41 1.28; O -1.11 2.41 -1.34; O 0.42 -1.59 2.69; Ga -2.83 0.12 1.45; O 1.01 2.04 2.52", "H's_wavenumbers_cm⁻¹": [1562, 853, 710], "trapped_electrons'_Kohn–Sham_level_eV": {"r²SCAN": 0.32, "HSE06": -0.13, "DD-PBE0": -0.8, "HISS": -0.58, "HSE06, relaxed": -0.32}, "formation_energy_eV": {"r²SCAN": 5.06, "HSE06": 4.8, "DD-PBE0": 4.51, "HISS": 4.94, "HSE06, relaxed": 4.75}, "of_which_the_images'_correction_in_r²SCAN_eV": 0.08, "to_add_for_a_free_energy_eV": {"for its O, against 0.2 bar of O₂": {"100 °C": -0.4}, "for its H, against 0.05 bar of H₂": {"100 °C": 0.31}, "note": "Those two gases can't be in equilibrium together. In H₂, water sets a far lower potential for O, which wasn't calculated."}}], "level_(+1/−1)_from_the_conduction_edge_eV": {"r²SCAN": 1.25, "HSE06": 1.09, "DD-PBE0": 0.78, "HISS": 0.77, "HSE06, relaxed": 1.03}, "that_level_with_the_lower_forms_one_hop_away_eV": {"r²SCAN": 1.85, "HSE06": 1.74, "DD-PBE0": 1.42, "HISS": 1.37, "HSE06, relaxed": 1.68}, "stable_charge_at_the_conduction_edge,_before_any_hop": {"r²SCAN": "+1", "HSE06": "+1", "DD-PBE0": "+1", "HISS": "+1", "HSE06, relaxed": "+1"}, "those_methods_agree_on_it": true, "formation_energy_of_this_site's_vacancy_with_no_H,_before_any_settling_elsewhere,_by_charge_eV": {"+2": {"r²SCAN": 2.05, "HSE06": 2.18, "DD-PBE0": 2.84, "HISS": 3.31, "HSE06, relaxed": 2.26}, "0": {"r²SCAN": 3.15, "HSE06": 3.02, "DD-PBE0": 3.05, "HISS": 3.56, "HSE06, relaxed": 3.03}}, "energy_of_filling_it_from_H₂,_for_each_H,_with_electrons_at_the_conduction_edge_eV": {"from charge 0 to +1": {"r²SCAN": -0.59, "HSE06": -0.39, "DD-PBE0": -0.09, "HISS": -0.16, "HSE06, relaxed": -0.35}, "from charge +2 to +1": {"r²SCAN": 0.51, "HSE06": 0.44, "DD-PBE0": 0.12, "HISS": 0.09, "HSE06, relaxed": 0.42}}, "notes": ["At charge +1, the film doesn't go back once the defect is undone, but in r²SCAN stays 0.18 eV over where it began.", "At charge −1, in r²SCAN and HSE06, the highest filled level lies over the conduction edge or within 0.3 eV of it, so in a larger cell the band may take its electrons."], "note_on_the_runs": "A run of rough relaxations has up to four, with the time of all and the steps of the longest.", "run_times": ["rough r²SCAN relaxations of a search, in our DFT code, 41 runs (155 atoms): 93 to 1,884 s each on 4 vCPUs (AMD EPYC, AMD EPYC 9755, Intel Xeon).", "relaxations with a learned potential, and not DFT, 2 runs (155 atoms): 7 to 8 s each on one shared H100.", "r²SCAN relaxation and single point, in our DFT code, 4 runs (155 atoms): 213 to 225 s each on 8 vCPUs (AMD EPYC, Intel Xeon).", "single points in HSE06, DD-PBE0, HISS, with the search for lower states, in our DFT code, 3 runs (155 atoms): 39 to 43 s each on one H100.", "HSE06 relaxation and single point, in our DFT code, 3 runs (155 atoms): 22 to 25 s each on one H100.", "r²SCAN force constants by finite differences, in our DFT code, 3 runs (155 atoms): 205 to 738 s each on 8 vCPUs (Intel Xeon).", "the molecule O₂ in each method, in our DFT code (2 atoms): 59 s on one H200.", "the molecule H₂ in each method, in our DFT code (2 atoms): 42 s on one H200.", "single points in r²SCAN, HSE06, DD-PBE0, HISS, with the search for lower states, in our DFT code (155 atoms): 106 s on one H100.", "single points in HSE06, with the search for lower states, in our DFT code (155 atoms): 34 s on one H100."]}